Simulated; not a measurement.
{"formula": "K3Sc3HfS8", "space_group": "R-3m", "property": "relaxed structure and formation energy", "method": {"name": "r²SCAN", "program": "dft", "known_error": "On compounds other than oxides and halides in our tests, it missed measured formation enthalpies by 0.06 eV per atom and volumes by 1.6% on average. Its competing phases and elements may have used any of our builds. Put on one zero, their energies agreed within 0.13 meV per atom in nine of ten, but about one magnetic run in fifty ended in another state."}, "notes": ["A learned potential took the relaxation's first steps, and DFT finished it. No distortion of lower symmetry was looked for, except any that an order of spins or orbitals brings, so the crystal may be unstable against one.", "The values with spin–orbit coupling rest on a further run, with no atom moved. All the others leave it out.", "The hull is built from a list of measured and predicted phases of these elements, in the same method. Most of those were relaxed by a learned potential and then loosely by DFT, which in a few left the potential's cell as it was.", "In our tests the cohesive energies of 22 transition metals missed by 0.4 eV per atom on average, and a compound carries its elements' errors in proportion.", "A label such as S1 counts that element's sites, in the structure's order.", "Our list of phases has no other structure of this formula, so none was compared.", "The gap in r²SCAN is typically 20 to 30% too narrow, by our tests."], "structure": {"cell": {"a": 7.529, "c": 22.228}, "sites": [["K", "9d", 0.5, 0, 0.5], ["Sc", "9e", 0.5, 0, 0], ["Hf", "3a", 0, 0, 0], ["S", "6c", 0, 0, 0.2698], ["S", "18h", 0.1644, 0.8356, 0.0634]], "relaxed_in": "r²SCAN", "before_relaxation": {"source": "a calculated one from the Alexandria database", "space_group": "R-3m", "cell": {"a": 7.549, "c": 22.373}, "sites": [["K", "9d", 0.5, 0, 0.5], ["Sc", "9e", 0.5, 0, 0], ["Hf", "3a", 0, 0, 0], ["S", "6c", 0, 0, 0.2699], ["S", "18h", 0.1643, 0.8357, 0.0632]]}}, "values": {"formation_energy_eV_per_atom": -2.016, "energy_above_hull_meV_per_atom": 1, "cohesive_energy_eV_per_atom": 4.99, "band_gap_eV": 1.92, "gap_is_direct": true, "least_direct_gap_eV": 1.92, "density_g_per_cm3": 3.14, "volume_Å3_per_atom": 24.25, "magnetic_order": "none", "formation_energy_with_spin_orbit_eV_per_atom": -2.015, "band_gap_with_spin_orbit_eV": 1.88, "least_direct_gap_with_spin_orbit_eV": 1.88, "dimensions_of_bonding": 3, "is_polar": false, "nearest_neighbours_Å": {"Hf–S": 2.57, "Sc–S": 2.59, "K–S": 3.15}, "neighbours": {"K": "6 S (4 at 3.15 and 2 at 3.16 Å)", "Sc": "6 S (2 at 2.59 and 4 at 2.60 Å) [ScS₆ octahedron, angles 86 to 94°]", "Hf": "6 S at 2.57 Å [HfS₆ octahedron]", "S1": "3 Sc at 2.59 Å and 3 K at 3.16 Å", "S2": "1 Hf at 2.57 Å, 2 Sc at 2.60 Å and 2 K at 3.15 Å"}, "shortest_distances_of_other_pairs_Å": {"K–K": 3.76, "Sc–Sc": 3.76, "Sc–Hf": 3.76}, "lowest_mixture_of_other_formulas": [{"formula": "K2Sc2HfS6", "space_group": "C2/m", "share_of_atoms": 0.733, "formation_energy_eV_per_atom": -2.011, "structure_is_from": "Alexandria"}, {"formula": "KScS2", "space_group": "R-3m", "share_of_atoms": 0.267, "formation_energy_eV_per_atom": -2.033}], "energy_above_that_mixture_meV_per_atom": 1}, "notes_on_the_results": {"notes": ["Through its 6 S, Sc shares edges with 4 Sc and 2 Hf. Through its 6 S, Hf shares edges with 6 Sc. That count leaves out K.", "The formation energy is relative to bcc K, hcp Sc (ferromagnetic in r²SCAN, unlike the real metal; the moments lower that metal by about 40 meV per Sc atom), hcp Hf and orthorhombic S₈.", "The relaxed crystal is itself among the listed phases, one from Alexandria.", "No moments survive from a start with parallel spins.", "The band gap is direct, at Γ."]}, "run_times": {"relaxation_and_ground_state": ["The learned potential PET-MAD, first guess at the structure, which DFT may not use (15 atoms): 11 s on 4 vCPUs (Intel Xeon).", "r²SCAN single point, 3 runs (15 atoms): from 7 s (25 k-points) to 12 s (100 k-points) on 4 vCPUs (Intel Xeon), summing to 30 s.", "r²SCAN relaxation (15 atoms, 25 k-points, 4 steps): 10 s on 4 vCPUs (Intel Xeon).", "r²SCAN single point with band energies, 2 runs (15 atoms, 25 k-points): 7 s (bands at 3 k-points) and 8 s (bands at 39 k-points) on 4 vCPUs.", "r²SCAN+SOC single point with band energies (15 atoms, 25 k-points, bands at 7 k-points): 8 s on 16 vCPUs (Intel Xeon).", "Together these used 6.5 vCPU-minutes."]}}